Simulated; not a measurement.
{"formula": "ScAu5", "space_group": "Cmmm", "property": "Bader charges", "method": {"name": "r²SCAN, with Bader's analysis of the density", "program": "our DFT code", "known_error": "In our tests on over 100 crystals, our DFT code's and VASP's mean charges of an element differed by 0.01 e in the median, and by about 0.3 e at most, in perchlorates, where our DFT code's match a calculation with all the electrons."}, "notes": ["Sites are numbered by element in the order of the structure's list, and are given only where an element's atoms differ by 0.05 e or more.", "A Bader charge is not an oxidation state: in a salt it's usually smaller, and in an alloy it also counts how the atoms share the space.", "Our own script averages the atoms' charges, and gives any maximum of the density on a bond between two like atoms of a non-metal or metalloid to those atoms.", "Electrons between the atoms, as in an electride, count as an atom's unless the density has a maximum there.", "The values leave out spin–orbit coupling."], "structure": {"cell": {"a": 4.257, "b": 12.351, "c": 4.08}, "sites": [["Sc", "2a", 0, 0, 0], ["Au", "2c", 0.5, 0, 0.5], ["Au", "4i", 0, 0.3374, 0], ["Au", "4j", 0, 0.1649, 0.5]], "relaxed_in": "r²SCAN", "starting_structure": "a calculated one from the Alexandria database"}, "values": {"mean_charges_e": {"Sc": 1.75, "Au": -0.35}, "charges_of_unlike_sites_e": {"Au1": -0.47, "Au2": -0.3, "Au3": -0.34}, "mean_basin_volumes_Å3": {"Sc": 10.1, "Au": 19.4}}, "ground_state": {"method": "r²SCAN", "program": "our DFT code", "energy_above_hull_meV_per_atom": 71, "magnetic_order": "none"}, "notes_on_the_results": {"notes": ["The remaining notes are on the crystal's structure and ground state.", "Another structure of this formula, one from Alexandria in space group C2/m, lies 7 meV per atom below the crystal."]}, "run_times": {"this_property": ["Our DFT code, r²SCAN single point with Bader charges (6 atoms, 768 k-points): 25 s on 4 vCPUs (Intel Xeon)."]}}